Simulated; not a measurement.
{"material": "amorphous Hf₀.₇Si₀.₃O₁.₇₁N₀.₁₉ on 4H-SiC", "family": "amorphous insulators on GaN and silicon carbide", "design": {"channel": "4H-SiC", "host": "Hf", "guest": "Si", "share": 0.3, "nitrogen": 0.1}, "what": "one periodic stack of amorphous Hf₀.₇Si₀.₃O₁.₇₁N₀.₁₉ and 4H-SiC(0001), with two interfaces", "formula": "Hf24C120H24N8O68Si130", "method": "Quenched from the melt with the learned potential PET-MAD, and partly relaxed in r²SCAN with the channel's inner planes held. The barriers use this stack's line-up, HSE06 edges for the channel, and dielectric-dependent PBE0 edges for the vibrating glass. The channel is two mirrored halves, whose backs are capped with hydrogen and face each other across a gap.", "check_against_measurements": {"summary": "Barriers for holes were compared with 18 photoemission values from three groups, mostly of simple oxides on GaN. A change of insulator within one group's values was 0.63 eV off, against 1.03 eV for predicting no change, but among the metal oxides alone it was hardly better than predicting no change. Barriers for electrons failed the same check (1.6 eV off, no better than no change), and oxynitrides, the interface's own dipole and the other properties are unchecked.", "properties": {"barrier for holes": {"bar": "missed, with an error in a change of 0.63 eV, where 0.5 was allowed and predicting no change gives 1.03", "least_change_taken_as_resolved": "0.65 eV"}}, "failed": {"barrier for electrons": "an error in a change of 1.63 eV, against a bar of 0.50 and 1.60 for predicting no change"}}, "known_limit": "Against 12 measured cases on GaN and SiC, ten of this method's conduction edges were within about 0.8 eV, as often high as low. MgO's was about 3 eV too low, and that of an oxide of Al and Ti 1.5 eV too high. So a change in the barrier for electrons between insulators was no better than predicting none.", "caveats": ["By our own rule, a cell is partly crystallised if its cations' strongest Bragg peak is over half a perfect crystal's. Glassy ones have 0.15 to 0.4 of it, and some lie between.", "The hybrid's gaps of these glasses can miss those of real films by about 2 eV either way. Silica's is 9.9 eV against a measured 8.9 (Afanas'ev and Stesmans, 2000), and MgO's barriers on GaN are 2.3 eV for holes and 0.1 for electrons, against a measured 1.2 and 2.8 (Supardan and colleagues, 2019)."], "against_photoemission": "This very pair wasn't compared. In the check's HfO₂ on 4H-SiC, the insulator's conduction edge over the channel's valence edge is 0.23 eV above one group's measured value, and the barrier for holes is 0.57 eV above one group's measured value. Nitrogen moves the valence edge, and this design may miss by another amount.", "quench_ps": 13.8, "partly_crystallised": false, "strongest_bragg_peak_of_the_cations": 0.263, "barriers_ev": {"electrons": 0.889, "holes": 2.102}, "r2scan_gap_at_one_k_point_ev": 2.668, "largest_force_left_ev_angstrom": 0.068, "structure_from_learned_potential": {"lattice_angstrom": [[9.228, 5.328, 0.0], [-9.228, 5.328, 0.0], [0.0, 0.0, 44.146]], "sites_fractional": [["Si", 0.0022, 0.5017, 0.6196], ["Si", 0.1631, 0.8342, 0.621], ["Si", 0.0015, 0.0134, 0.6215], ["Si", 0.1731, 0.342, 0.6194], ["Si", 0.3344, 0.6726, 0.6223], ["Si", 0.3308, 0.1688, 0.623], ["Si", 0.5018, 0.5055, 0.6207], ["Si", 0.6658, 0.8349, 0.6191], ["Si", 0.495, 0.0009, 0.6184], ["Si", 0.6679, 0.332, 0.6232], ["Si", 0.8299, 0.6715, 0.6208], ["Si", 0.8281, 0.164, 0.6209], ["C", 0.1678, 0.6693, 0.6064], ["C", 0.3281, 0.0027, 0.6065], ["C", 0.1699, 0.173, 0.6066], ["C", 0.3377, 0.5086, 0.6062], ["C", 0.4989, 0.8351, 0.6063], ["C", 0.5004, 0.335, 0.6089], ["C", 0.666, 0.6685, 0.6051], ["C", 0.8323, 0.002, 0.6061], ["C", 0.6653, 0.1677, 0.6065], ["C", 0.8335, 0.5025, 0.6078], ["C", 0.9986, 0.8402, 0.6079], ["C", 0.9985, 0.3326, 0.607], ["Si", 0.1672, 0.6672, 0.5637], ["Si", 0.3318, 0.0007, 0.5638], ["Si", 0.1676, 0.1674, 0.5638], ["Si", 0.3346, 0.5022, 0.5637], ["Si", 0.4993, 0.8328, 0.5636], ["Si", 0.4999, 0.3333, 0.5648], ["Si", 0.6666, 0.6667, 0.5632], ["Si", 0.8333, 0.0002, 0.5635], ["Si", 0.6668, 0.1672, 0.5638], ["Si", 0.833, 0.5003, 0.5643], ["Si", 0.9997, 0.8349, 0.5643], ["Si", 0.9995, 0.3329, 0.5638], ["C", 0.1667, 0.5, 0.5496], ["C", 0.3333, 0.8333, 0.5496], ["C", 0.1667, 1.0, 0.5496], ["C", 0.3333, 0.3333, 0.5496], ["C", 0.5, 0.6667, 0.5496], ["C", 0.5, 0.1667, 0.5496], ["C", 0.6667, 0.5, 0.5496], ["C", 0.8333, 0.8333, 0.5496], ["C", 0.6667, 1.0, 0.5496], ["C", 0.8333, 0.3333, 0.5496], ["C", 0.0, 0.6667, 0.5496], ["C", 0.0, 0.1667, 0.5496], ["Si", 0.1667, 0.5, 0.5067], ["Si", 0.3333, 0.8333, 0.5067], ["Si", 0.1667, 1.0, 0.5067], ["Si", 0.3333, 0.3333, 0.5067], ["Si", 0.5, 0.6667, 0.5067], ["Si", 0.5, 0.1667, 0.5067], ["Si", 0.6667, 0.5, 0.5067], ["Si", 0.8333, 0.8333, 0.5067], ["Si", 0.6667, 1.0, 0.5067], ["Si", 0.8333, 0.3333, 0.5067], ["Si", 0.0, 0.6667, 0.5067], ["Si", 0.0, 0.1667, 0.5067], ["C", 0.1667, 0.6667, 0.4924], ["C", 0.3333, 0.0, 0.4924], ["C", 0.1667, 0.1667, 0.4924], ["C", 0.3333, 0.5, 0.4924], ["C", 0.5, 0.8333, 0.4924], ["C", 0.5, 0.3333, 0.4924], ["C", 0.6667, 0.6667, 0.4924], ["C", 0.8333, 0.0, 0.4924], ["C", 0.6667, 0.1667, 0.4924], ["C", 0.8333, 0.5, 0.4924], ["C", 0.0, 0.8333, 0.4924], ["C", 0.0, 0.3333, 0.4924], ["Si", 0.1667, 0.6667, 0.4496], ["Si", 0.3333, 0.0, 0.4496], ["Si", 0.1667, 0.1667, 0.4496], ["Si", 0.3333, 0.5, 0.4496], ["Si", 0.5, 0.8333, 0.4496], ["Si", 0.5, 0.3333, 0.4496], ["Si", 0.6667, 0.6667, 0.4496], ["Si", 0.8333, 0.0, 0.4496], ["Si", 0.6667, 0.1667, 0.4496], ["Si", 0.8333, 0.5, 0.4496], ["Si", 0.0, 0.8333, 0.4496], ["Si", 0.0, 0.3333, 0.4496], ["C", 1.0, 0.5, 0.4355], ["C", 0.1667, 0.8333, 0.4355], ["C", 0.0, 0.0, 0.4355], ["C", 0.1667, 0.3333, 0.4355], ["C", 0.3333, 0.6667, 0.4355], ["C", 0.3333, 0.1667, 0.4355], ["C", 0.5, 0.5, 0.4355], ["C", 0.6667, 0.8333, 0.4355], ["C", 0.5, 1.0, 0.4355], ["C", 0.6667, 0.3333, 0.4355], ["C", 0.8333, 0.6667, 0.4355], ["C", 0.8333, 0.1667, 0.4355], ["Si", 1.0, 0.5, 0.3926], ["Si", 0.1667, 0.8333, 0.3926], ["Si", 0.0, 0.0, 0.3926], ["Si", 0.1667, 0.3333, 0.3926], ["Si", 0.3333, 0.6667, 0.3926], ["Si", 0.3333, 0.1667, 0.3926], ["Si", 0.5, 0.5, 0.3926], ["Si", 0.6667, 0.8333, 0.3926], ["Si", 0.5, 1.0, 0.3926], ["Si", 0.6667, 0.3333, 0.3926], ["Si", 0.8333, 0.6667, 0.3926], ["Si", 0.8333, 0.1667, 0.3926], ["C", 0.1667, 0.6667, 0.3783], ["C", 0.3333, 0.0, 0.3783], ["C", 0.1667, 0.1667, 0.3783], ["C", 0.3333, 0.5, 0.3783], ["C", 0.5, 0.8333, 0.3783], ["C", 0.5, 0.3333, 0.3783], ["C", 0.6667, 0.6667, 0.3783], ["C", 0.8333, 0.0, 0.3783], ["C", 0.6667, 0.1667, 0.3783], ["C", 0.8333, 0.5, 0.3783], ["C", 0.0, 0.8333, 0.3783], ["C", 0.0, 0.3333, 0.3783], ["H", 0.1667, 0.6667, 0.3541], ["H", 0.3333, 0.0, 0.3541], ["H", 0.1667, 0.1667, 0.3541], ["H", 0.3333, 0.5, 0.3541], ["H", 0.5, 0.8333, 0.3541], ["H", 0.5, 0.3333, 0.3541], ["H", 0.6667, 0.6667, 0.3541], ["H", 0.8333, 0.0, 0.3541], ["H", 0.6667, 0.1667, 0.3541], ["H", 0.8333, 0.5, 0.3541], ["H", 0.0, 0.8333, 0.3541], ["H", 0.0, 0.3333, 0.3541], ["Si", 0.9989, 0.505, 0.9978], ["Si", 0.1655, 0.8355, 0.0012], ["Si", 0.0, 0.999, 0.0015], ["Si", 0.1644, 0.3362, 0.9991], ["Si", 0.3305, 0.6677, 0.9998], ["Si", 0.3296, 0.1642, 0.9999], ["Si", 0.4963, 0.5013, 0.9986], ["Si", 0.667, 0.8309, 0.9994], ["Si", 0.4988, 0.0007, 0.9998], ["Si", 0.6635, 0.3307, 0.9993], ["Si", 0.8303, 0.6656, 0.9994], ["Si", 0.8302, 0.1645, 0.9988], ["C", 0.165, 0.6678, 0.014], ["C", 0.3325, 0.0006, 0.0149], ["C", 0.165, 0.1689, 0.014], ["C", 0.3304, 0.5013, 0.0139], ["C", 0.4991, 0.8323, 0.0131], ["C", 0.4963, 0.333, 0.0129], ["C", 0.6642, 0.6647, 0.014], ["C", 0.8331, 0.9996, 0.014], ["C", 0.6657, 0.1656, 0.0144], ["C", 0.8319, 0.4996, 0.0136], ["C", 0.9977, 0.8325, 0.0147], ["C", 0.997, 0.3355, 0.0126], ["Si", 0.1661, 0.6665, 0.057], ["Si", 0.3336, 0.0004, 0.0572], ["Si", 0.1664, 0.1674, 0.057], ["Si", 0.3328, 0.5004, 0.0568], ["Si", 0.4998, 0.8329, 0.0566], ["Si", 0.4994, 0.3333, 0.0564], ["Si", 0.6661, 0.666, 0.0567], ["Si", 0.8333, 0.0001, 0.0569], ["Si", 0.6668, 0.1667, 0.0568], ["Si", 0.8333, 0.4997, 0.0565], ["Si", 0.9993, 0.8329, 0.0573], ["Si", 0.9991, 0.334, 0.0562], ["C", 0.1667, 0.5, 0.0712], ["C", 0.3333, 0.8333, 0.0712], ["C", 0.1667, 1.0, 0.0712], ["C", 0.3333, 0.3333, 0.0712], ["C", 0.5, 0.6667, 0.0712], ["C", 0.5, 0.1667, 0.0712], ["C", 0.6667, 0.5, 0.0712], ["C", 0.8333, 0.8333, 0.0712], ["C", 0.6667, 1.0, 0.0712], ["C", 0.8333, 0.3333, 0.0712], ["C", 0.0, 0.6667, 0.0712], ["C", 0.0, 0.1667, 0.0712], ["Si", 0.1667, 0.5, 0.1141], ["Si", 0.3333, 0.8333, 0.1141], ["Si", 0.1667, 1.0, 0.1141], ["Si", 0.3333, 0.3333, 0.1141], ["Si", 0.5, 0.6667, 0.1141], ["Si", 0.5, 0.1667, 0.1141], ["Si", 0.6667, 0.5, 0.1141], ["Si", 0.8333, 0.8333, 0.1141], ["Si", 0.6667, 1.0, 0.1141], ["Si", 0.8333, 0.3333, 0.1141], ["Si", 0.0, 0.6667, 0.1141], ["Si", 0.0, 0.1667, 0.1141], ["C", 0.1667, 0.6667, 0.1284], ["C", 0.3333, 0.0, 0.1284], ["C", 0.1667, 0.1667, 0.1284], ["C", 0.3333, 0.5, 0.1284], ["C", 0.5, 0.8333, 0.1284], ["C", 0.5, 0.3333, 0.1284], ["C", 0.6667, 0.6667, 0.1284], ["C", 0.8333, 0.0, 0.1284], ["C", 0.6667, 0.1667, 0.1284], ["C", 0.8333, 0.5, 0.1284], ["C", 0.0, 0.8333, 0.1284], ["C", 0.0, 0.3333, 0.1284], ["Si", 0.1667, 0.6667, 0.1711], ["Si", 0.3333, 0.0, 0.1711], ["Si", 0.1667, 0.1667, 0.1711], ["Si", 0.3333, 0.5, 0.1711], ["Si", 0.5, 0.8333, 0.1711], ["Si", 0.5, 0.3333, 0.1711], ["Si", 0.6667, 0.6667, 0.1711], ["Si", 0.8333, 0.0, 0.1711], ["Si", 0.6667, 0.1667, 0.1711], ["Si", 0.8333, 0.5, 0.1711], ["Si", 0.0, 0.8333, 0.1711], ["Si", 0.0, 0.3333, 0.1711], ["C", 1.0, 0.5, 0.1852], ["C", 0.1667, 0.8333, 0.1852], ["C", 0.0, 0.0, 0.1852], ["C", 0.1667, 0.3333, 0.1852], ["C", 0.3333, 0.6667, 0.1852], ["C", 0.3333, 0.1667, 0.1852], ["C", 0.5, 0.5, 0.1852], ["C", 0.6667, 0.8333, 0.1852], ["C", 0.5, 1.0, 0.1852], ["C", 0.6667, 0.3333, 0.1852], ["C", 0.8333, 0.6667, 0.1852], ["C", 0.8333, 0.1667, 0.1852], ["Si", 1.0, 0.5, 0.2281], ["Si", 0.1667, 0.8333, 0.2281], ["Si", 0.0, 0.0, 0.2281], ["Si", 0.1667, 0.3333, 0.2281], ["Si", 0.3333, 0.6667, 0.2281], ["Si", 0.3333, 0.1667, 0.2281], ["Si", 0.5, 0.5, 0.2281], ["Si", 0.6667, 0.8333, 0.2281], ["Si", 0.5, 1.0, 0.2281], ["Si", 0.6667, 0.3333, 0.2281], ["Si", 0.8333, 0.6667, 0.2281], ["Si", 0.8333, 0.1667, 0.2281], ["C", 0.1667, 0.6667, 0.2424], ["C", 0.3333, 0.0, 0.2424], ["C", 0.1667, 0.1667, 0.2424], ["C", 0.3333, 0.5, 0.2424], ["C", 0.5, 0.8333, 0.2424], ["C", 0.5, 0.3333, 0.2424], ["C", 0.6667, 0.6667, 0.2424], ["C", 0.8333, 0.0, 0.2424], ["C", 0.6667, 0.1667, 0.2424], ["C", 0.8333, 0.5, 0.2424], ["C", 0.0, 0.8333, 0.2424], ["C", 0.0, 0.3333, 0.2424], ["H", 0.1667, 0.6667, 0.2667], ["H", 0.3333, 0.0, 0.2667], ["H", 0.1667, 0.1667, 0.2667], ["H", 0.3333, 0.5, 0.2667], ["H", 0.5, 0.8333, 0.2667], ["H", 0.5, 0.3333, 0.2667], ["H", 0.6667, 0.6667, 0.2667], ["H", 0.8333, 0.0, 0.2667], ["H", 0.6667, 0.1667, 0.2667], ["H", 0.8333, 0.5, 0.2667], ["H", 0.0, 0.8333, 0.2667], ["H", 0.0, 0.3333, 0.2667], ["O", 0.7079, 0.6186, 0.7601], ["Hf", 0.1486, 0.159, 0.8823], ["N", 0.368, 0.2099, 0.8578], ["N", 0.6625, 0.3245, 0.9609], ["O", 0.3032, 0.923, 0.8648], ["O", 0.647, 0.6961, 0.7083], ["Hf", 0.6223, 0.5523, 0.8048], ["O", 0.5699, 0.8418, 0.8433], ["O", 0.322, 0.326, 0.9068], ["O", 0.1782, 0.6462, 0.8521], ["Hf", 0.0269, 0.5769, 0.8125], ["O", 0.0153, 0.5069, 0.6575], ["N", 0.8138, 0.6734, 0.6602], ["Hf", 0.688, 0.8945, 0.8031], ["O", 0.6791, 0.5756, 0.8491], ["O", 0.1648, 0.3483, 0.9618], ["O", 0.1187, 0.2695, 0.8486], ["O", 0.3151, 0.9538, 0.7681], ["O", 0.3441, 0.7863, 0.8052], ["Hf", 0.1665, 0.4839, 0.6862], ["Si", 0.936, 0.1286, 0.6807], ["O", 0.703, 0.3016, 0.7543], ["Si", 0.1827, 0.7618, 0.8776], ["Si", 0.3638, 0.2685, 0.8223], ["Hf", 0.8407, 0.8507, 0.7335], ["O", 0.82, 0.1452, 0.6583], ["O", 0.0232, 0.9141, 0.7615], ["Hf", 0.9935, 0.3345, 0.9315], ["O", 0.7926, 0.8316, 0.8937], ["N", 0.1663, 0.8393, 0.9615], ["O", 0.4141, 0.7886, 0.747], ["O", 0.5636, 0.1388, 0.839], ["O", 0.0093, 0.0599, 0.6576], ["Si", 0.1659, 0.9917, 0.9473], ["O", 0.6954, 0.8628, 0.7578], ["O", 0.4193, 0.4359, 0.7589], ["O", 0.4939, 0.262, 0.7079], ["O", 0.6853, 0.8361, 0.9628], ["Hf", 0.3767, 0.8798, 0.6902], ["O", 0.15, 0.0059, 0.912], ["O", 0.5072, 0.1307, 0.8985], ["O", 0.169, 0.6995, 0.7084], ["O", 0.3, 0.1351, 0.9631], ["O", 0.9381, 0.7309, 0.7205], ["Hf", 0.0309, 0.9547, 0.8077], ["Hf", 0.5006, 0.4419, 0.8786], ["O", 0.3279, 0.6788, 0.6607], ["Hf", 0.8352, 0.9877, 0.936], ["O", 0.6637, 0.9834, 0.9124], ["Hf", 0.3595, 0.6345, 0.8285], ["Hf", 0.3362, 0.495, 0.9301], ["O", 0.1265, 0.2937, 0.7632], ["O", 0.2679, 0.9887, 0.7073], ["O", 0.0137, 0.9905, 0.9627], ["O", 0.6754, 0.3132, 0.6594], ["Si", 0.4371, 0.0947, 0.8651], ["O", 0.5165, 0.3157, 0.8032], ["Hf", 0.0581, 0.2775, 0.8068], ["Hf", 0.6337, 0.1495, 0.933], ["N", 0.0165, 0.5314, 0.957], ["Hf", 0.878, 0.7587, 0.8612], ["O", 0.1495, 0.8148, 0.6579], ["Hf", 0.6647, 0.2467, 0.7029], ["Hf", 0.6718, 0.2454, 0.801], ["O", 0.7968, 0.491, 0.8003], ["Hf", 0.1453, 0.8297, 0.7425], ["Si", 0.3282, 0.1627, 0.6975], ["O", 0.8468, 0.4625, 0.7087], ["O", 0.5878, 0.0189, 0.7864], ["O", 0.829, 0.6605, 0.9627], ["N", 0.52, 0.6746, 0.7954], ["O", 0.8767, 0.0073, 0.707], ["O", 0.011, 0.7132, 0.8826], ["O", 0.9911, 0.1557, 0.9095], ["O", 0.5005, 0.0064, 0.9632], ["O", 0.3187, 0.1654, 0.6605], ["Hf", 0.6024, 0.8145, 0.8856], ["O", 0.2137, 0.1615, 0.8046], ["O", 0.8918, 0.3249, 0.8107], ["Si", 0.2636, 0.3508, 0.7414], ["O", 0.1969, 0.3719, 0.6555], ["O", 0.231, 0.7425, 0.9116], ["N", 0.4561, 0.6065, 0.89], ["O", 0.6628, 0.8186, 0.6563], ["O", 0.5576, 0.033, 0.7089], ["Si", 0.1757, 0.6943, 0.9464], ["N", 0.831, 0.1532, 0.9596], ["O", 0.0254, 0.9746, 0.8539], ["O", 0.5193, 0.532, 0.658], ["O", 0.2975, 0.5021, 0.7215], ["O", 0.9074, 0.058, 0.8018], ["O", 0.8216, 0.3329, 0.9127], ["O", 0.0232, 0.7626, 0.8218], ["O", 0.0379, 0.6349, 0.7676], ["O", 0.1618, 0.4693, 0.9091], ["O", 0.4705, 0.9863, 0.6544], ["Hf", 0.9719, 0.6476, 0.6819], ["O", 0.4789, 0.5089, 0.9623], ["Si", 0.6604, 0.677, 0.6718], ["Si", 0.4204, 0.8899, 0.7763], ["Hf", 0.5025, 0.6523, 0.7481], ["O", 0.803, 0.7927, 0.8156], ["O", 0.3097, 0.668, 0.9611], ["O", 0.663, 0.4912, 0.9048], ["O", 0.1735, 0.5033, 0.8059], ["Hf", 0.7954, 0.4939, 0.9359], ["Hf", 0.8251, 0.5217, 0.7517], ["O", 0.4049, 0.4416, 0.829], ["O", 0.0106, 0.2846, 0.6979], ["O", 0.2401, 0.2239, 0.7169]]}, "structure_after_r2scan": {"lattice_angstrom": [[9.228, 5.328, 0.0], [-9.228, 5.328, 0.0], [0.0, 0.0, 44.146]], "sites_fractional": [["Si", 0.0029, 0.4985, 0.6197], ["Si", 0.1624, 0.831, 0.6209], ["Si", 0.0018, 0.0107, 0.6213], ["Si", 0.1732, 0.3391, 0.6196], ["Si", 0.3349, 0.6699, 0.6221], ["Si", 0.3312, 0.1657, 0.6229], ["Si", 0.5014, 0.5024, 0.6208], ["Si", 0.666, 0.8325, 0.6194], ["Si", 0.495, 0.9987, 0.6188], ["Si", 0.6681, 0.3294, 0.6233], ["Si", 0.8306, 0.6691, 0.6207], ["Si", 0.8286, 0.1617, 0.6212], ["C", 0.168, 0.6669, 0.6064], ["C", 0.3284, 1.0, 0.6066], ["C", 0.1703, 0.1706, 0.6067], ["C", 0.3376, 0.5057, 0.6063], ["C", 0.4996, 0.8335, 0.6065], ["C", 0.5006, 0.3327, 0.609], ["C", 0.6659, 0.6664, 0.6052], ["C", 0.8321, 0.9997, 0.6063], ["C", 0.6654, 0.1652, 0.6067], ["C", 0.8343, 0.5004, 0.608], ["C", 0.9988, 0.8384, 0.6077], ["C", 0.9987, 0.3299, 0.6071], ["Si", 0.1674, 0.6668, 0.5638], ["Si", 0.3317, 0.0002, 0.5639], ["Si", 0.1678, 0.1671, 0.5639], ["Si", 0.3346, 0.5017, 0.5637], ["Si", 0.4995, 0.8326, 0.5637], ["Si", 0.5, 0.3328, 0.5648], ["Si", 0.6666, 0.6664, 0.5632], ["Si", 0.8331, 0.9998, 0.5637], ["Si", 0.6668, 0.1666, 0.5639], ["Si", 0.8332, 0.4998, 0.5643], ["Si", 0.9997, 0.8346, 0.5643], ["Si", 0.9994, 0.3323, 0.5639], ["C", 0.1667, 0.5, 0.5496], ["C", 0.3333, 0.8333, 0.5496], ["C", 0.1667, 1.0, 0.5496], ["C", 0.3333, 0.3333, 0.5496], ["C", 0.5, 0.6667, 0.5496], ["C", 0.5, 0.1667, 0.5496], ["C", 0.6667, 0.5, 0.5496], ["C", 0.8333, 0.8333, 0.5496], ["C", 0.6667, 1.0, 0.5496], ["C", 0.8333, 0.3333, 0.5496], ["C", 0.0, 0.6667, 0.5496], ["C", 0.0, 0.1667, 0.5496], ["Si", 0.1667, 0.5, 0.5067], ["Si", 0.3333, 0.8333, 0.5067], ["Si", 0.1667, 1.0, 0.5067], ["Si", 0.3333, 0.3333, 0.5067], ["Si", 0.5, 0.6667, 0.5067], ["Si", 0.5, 0.1667, 0.5067], ["Si", 0.6667, 0.5, 0.5067], ["Si", 0.8333, 0.8333, 0.5067], ["Si", 0.6667, 1.0, 0.5067], ["Si", 0.8333, 0.3333, 0.5067], ["Si", 0.0, 0.6667, 0.5067], ["Si", 0.0, 0.1667, 0.5067], ["C", 0.1667, 0.6667, 0.4924], ["C", 0.3333, 0.0, 0.4924], ["C", 0.1667, 0.1667, 0.4924], ["C", 0.3333, 0.5, 0.4924], ["C", 0.5, 0.8333, 0.4924], ["C", 0.5, 0.3333, 0.4924], ["C", 0.6667, 0.6667, 0.4924], ["C", 0.8333, 0.0, 0.4924], ["C", 0.6667, 0.1667, 0.4924], ["C", 0.8333, 0.5, 0.4924], ["C", 0.0, 0.8333, 0.4924], ["C", 0.0, 0.3333, 0.4924], ["Si", 0.1667, 0.6667, 0.4496], ["Si", 0.3333, 0.0, 0.4496], ["Si", 0.1667, 0.1667, 0.4496], ["Si", 0.3333, 0.5, 0.4496], ["Si", 0.5, 0.8333, 0.4496], ["Si", 0.5, 0.3333, 0.4496], ["Si", 0.6667, 0.6667, 0.4496], ["Si", 0.8333, 0.0, 0.4496], ["Si", 0.6667, 0.1667, 0.4496], ["Si", 0.8333, 0.5, 0.4496], ["Si", 0.0, 0.8333, 0.4496], ["Si", 0.0, 0.3333, 0.4496], ["C", 1.0, 0.5, 0.4355], ["C", 0.1667, 0.8333, 0.4355], ["C", 0.0, 0.0, 0.4355], ["C", 0.1667, 0.3333, 0.4355], ["C", 0.3333, 0.6667, 0.4355], ["C", 0.3333, 0.1667, 0.4355], ["C", 0.5, 0.5, 0.4355], ["C", 0.6667, 0.8333, 0.4355], ["C", 0.5, 1.0, 0.4355], ["C", 0.6667, 0.3333, 0.4355], ["C", 0.8333, 0.6667, 0.4355], ["C", 0.8333, 0.1667, 0.4355], ["Si", 1.0, 0.5, 0.3926], ["Si", 0.1667, 0.8333, 0.3926], ["Si", 0.0, 0.0, 0.3926], ["Si", 0.1667, 0.3333, 0.3926], ["Si", 0.3333, 0.6667, 0.3926], ["Si", 0.3333, 0.1667, 0.3926], ["Si", 0.5, 0.5, 0.3926], ["Si", 0.6667, 0.8333, 0.3926], ["Si", 0.5, 1.0, 0.3926], ["Si", 0.6667, 0.3333, 0.3926], ["Si", 0.8333, 0.6667, 0.3926], ["Si", 0.8333, 0.1667, 0.3926], ["C", 0.1667, 0.6667, 0.3783], ["C", 0.3333, 0.0, 0.3783], ["C", 0.1667, 0.1667, 0.3783], ["C", 0.3333, 0.5, 0.3783], ["C", 0.5, 0.8333, 0.3783], ["C", 0.5, 0.3333, 0.3783], ["C", 0.6667, 0.6667, 0.3783], ["C", 0.8333, 0.0, 0.3783], ["C", 0.6667, 0.1667, 0.3783], ["C", 0.8333, 0.5, 0.3783], ["C", 0.0, 0.8333, 0.3783], ["C", 0.0, 0.3333, 0.3783], ["H", 0.1667, 0.6667, 0.3541], ["H", 0.3333, 0.0, 0.3541], ["H", 0.1667, 0.1667, 0.3541], ["H", 0.3333, 0.5, 0.3541], ["H", 0.5, 0.8333, 0.3541], ["H", 0.5, 0.3333, 0.3541], ["H", 0.6667, 0.6667, 0.3541], ["H", 0.8333, 0.0, 0.3541], ["H", 0.6667, 0.1667, 0.3541], ["H", 0.8333, 0.5, 0.3541], ["H", 0.0, 0.8333, 0.3541], ["H", 0.0, 0.3333, 0.3541], ["Si", 0.0007, 0.5036, 0.998], ["Si", 0.1671, 0.8335, 0.0015], ["Si", 0.0016, 0.997, 0.0017], ["Si", 0.1663, 0.3345, 0.9993], ["Si", 0.3324, 0.6664, 0.0002], ["Si", 0.3306, 0.1623, 0.0002], ["Si", 0.4974, 0.5001, 0.9988], ["Si", 0.6685, 0.8296, 0.9997], ["Si", 0.5003, 0.9997, 0.0], ["Si", 0.6649, 0.3295, 0.9992], ["Si", 0.8313, 0.6638, 0.9996], ["Si", 0.8318, 0.1625, 0.9987], ["C", 0.1666, 0.6664, 0.0142], ["C", 0.3339, 0.9993, 0.015], ["C", 0.1661, 0.1674, 0.014], ["C", 0.3316, 0.5001, 0.014], ["C", 0.5006, 0.8315, 0.0132], ["C", 0.4974, 0.3317, 0.0128], ["C", 0.6653, 0.6635, 0.0141], ["C", 0.8347, 0.9982, 0.0141], ["C", 0.6672, 0.1646, 0.0143], ["C", 0.8332, 0.4984, 0.0137], ["C", 0.9989, 0.8308, 0.0148], ["C", 0.9986, 0.3339, 0.0125], ["Si", 0.1663, 0.6662, 0.0571], ["Si", 0.3338, 0.0001, 0.0573], ["Si", 0.1666, 0.1672, 0.057], ["Si", 0.333, 0.5001, 0.0568], ["Si", 0.5001, 0.8327, 0.0566], ["Si", 0.4995, 0.333, 0.0563], ["Si", 0.6662, 0.6657, 0.0567], ["Si", 0.8336, 0.9998, 0.0569], ["Si", 0.6671, 0.1665, 0.0568], ["Si", 0.8335, 0.4994, 0.0565], ["Si", 0.9994, 0.8325, 0.0573], ["Si", 0.9992, 0.3336, 0.0562], ["C", 0.1667, 0.5, 0.0712], ["C", 0.3333, 0.8333, 0.0712], ["C", 0.1667, 1.0, 0.0712], ["C", 0.3333, 0.3333, 0.0712], ["C", 0.5, 0.6667, 0.0712], ["C", 0.5, 0.1667, 0.0712], ["C", 0.6667, 0.5, 0.0712], ["C", 0.8333, 0.8333, 0.0712], ["C", 0.6667, 1.0, 0.0712], ["C", 0.8333, 0.3333, 0.0712], ["C", 0.0, 0.6667, 0.0712], ["C", 0.0, 0.1667, 0.0712], ["Si", 0.1667, 0.5, 0.1141], ["Si", 0.3333, 0.8333, 0.1141], ["Si", 0.1667, 1.0, 0.1141], ["Si", 0.3333, 0.3333, 0.1141], ["Si", 0.5, 0.6667, 0.1141], ["Si", 0.5, 0.1667, 0.1141], ["Si", 0.6667, 0.5, 0.1141], ["Si", 0.8333, 0.8333, 0.1141], ["Si", 0.6667, 1.0, 0.1141], ["Si", 0.8333, 0.3333, 0.1141], ["Si", 0.0, 0.6667, 0.1141], ["Si", 0.0, 0.1667, 0.1141], ["C", 0.1667, 0.6667, 0.1284], ["C", 0.3333, 0.0, 0.1284], ["C", 0.1667, 0.1667, 0.1284], ["C", 0.3333, 0.5, 0.1284], ["C", 0.5, 0.8333, 0.1284], ["C", 0.5, 0.3333, 0.1284], ["C", 0.6667, 0.6667, 0.1284], ["C", 0.8333, 0.0, 0.1284], ["C", 0.6667, 0.1667, 0.1284], ["C", 0.8333, 0.5, 0.1284], ["C", 0.0, 0.8333, 0.1284], ["C", 0.0, 0.3333, 0.1284], ["Si", 0.1667, 0.6667, 0.1711], ["Si", 0.3333, 0.0, 0.1711], ["Si", 0.1667, 0.1667, 0.1711], ["Si", 0.3333, 0.5, 0.1711], ["Si", 0.5, 0.8333, 0.1711], ["Si", 0.5, 0.3333, 0.1711], ["Si", 0.6667, 0.6667, 0.1711], ["Si", 0.8333, 0.0, 0.1711], ["Si", 0.6667, 0.1667, 0.1711], ["Si", 0.8333, 0.5, 0.1711], ["Si", 0.0, 0.8333, 0.1711], ["Si", 0.0, 0.3333, 0.1711], ["C", 1.0, 0.5, 0.1852], ["C", 0.1667, 0.8333, 0.1852], ["C", 0.0, 0.0, 0.1852], ["C", 0.1667, 0.3333, 0.1852], ["C", 0.3333, 0.6667, 0.1852], ["C", 0.3333, 0.1667, 0.1852], ["C", 0.5, 0.5, 0.1852], ["C", 0.6667, 0.8333, 0.1852], ["C", 0.5, 1.0, 0.1852], ["C", 0.6667, 0.3333, 0.1852], ["C", 0.8333, 0.6667, 0.1852], ["C", 0.8333, 0.1667, 0.1852], ["Si", 1.0, 0.5, 0.2281], ["Si", 0.1667, 0.8333, 0.2281], ["Si", 0.0, 0.0, 0.2281], ["Si", 0.1667, 0.3333, 0.2281], ["Si", 0.3333, 0.6667, 0.2281], ["Si", 0.3333, 0.1667, 0.2281], ["Si", 0.5, 0.5, 0.2281], ["Si", 0.6667, 0.8333, 0.2281], ["Si", 0.5, 1.0, 0.2281], ["Si", 0.6667, 0.3333, 0.2281], ["Si", 0.8333, 0.6667, 0.2281], ["Si", 0.8333, 0.1667, 0.2281], ["C", 0.1667, 0.6667, 0.2424], ["C", 0.3333, 0.0, 0.2424], ["C", 0.1667, 0.1667, 0.2424], ["C", 0.3333, 0.5, 0.2424], ["C", 0.5, 0.8333, 0.2424], ["C", 0.5, 0.3333, 0.2424], ["C", 0.6667, 0.6667, 0.2424], ["C", 0.8333, 0.0, 0.2424], ["C", 0.6667, 0.1667, 0.2424], ["C", 0.8333, 0.5, 0.2424], ["C", 0.0, 0.8333, 0.2424], ["C", 0.0, 0.3333, 0.2424], ["H", 0.1667, 0.6667, 0.2667], ["H", 0.3333, 0.0, 0.2667], ["H", 0.1667, 0.1667, 0.2667], ["H", 0.3333, 0.5, 0.2667], ["H", 0.5, 0.8333, 0.2667], ["H", 0.5, 0.3333, 0.2667], ["H", 0.6667, 0.6667, 0.2667], ["H", 0.8333, 0.0, 0.2667], ["H", 0.6667, 0.1667, 0.2667], ["H", 0.8333, 0.5, 0.2667], ["H", 0.0, 0.8333, 0.2667], ["H", 0.0, 0.3333, 0.2667], ["O", 0.7126, 0.6048, 0.7598], ["Hf", 0.1512, 0.1491, 0.8825], ["N", 0.3724, 0.1988, 0.8579], ["N", 0.6681, 0.3227, 0.9608], ["O", 0.3106, 0.9135, 0.8653], ["O", 0.6525, 0.6885, 0.7083], ["Hf", 0.6277, 0.5373, 0.8045], ["O", 0.5749, 0.8311, 0.8431], ["O", 0.3254, 0.3187, 0.9065], ["O", 0.1827, 0.6369, 0.8524], ["Hf", 0.0334, 0.566, 0.8123], ["O", 0.0164, 0.5003, 0.6576], ["N", 0.8148, 0.6691, 0.6602], ["Hf", 0.6944, 0.8824, 0.8032], ["O", 0.6847, 0.5581, 0.8486], ["O", 0.1675, 0.3453, 0.9619], ["O", 0.1241, 0.2581, 0.8483], ["O", 0.3193, 0.9396, 0.7681], ["O", 0.3487, 0.7726, 0.8052], ["Hf", 0.1668, 0.4777, 0.6867], ["Si", 0.9373, 0.1224, 0.6809], ["O", 0.708, 0.2892, 0.7537], ["Si", 0.187, 0.7529, 0.8777], ["Si", 0.3686, 0.2561, 0.8222], ["Hf", 0.8474, 0.8432, 0.7329], ["O", 0.8214, 0.1428, 0.659], ["O", 0.028, 0.9025, 0.7615], ["Hf", 0.9981, 0.3305, 0.9314], ["O", 0.7938, 0.8244, 0.893], ["N", 0.1689, 0.8355, 0.9618], ["O", 0.4216, 0.7756, 0.7473], ["O", 0.5688, 0.1276, 0.8389], ["O", 0.0089, 0.0542, 0.6576], ["Si", 0.1678, 0.9868, 0.9477], ["O", 0.7043, 0.8501, 0.7583], ["O", 0.4238, 0.4235, 0.7585], ["O", 0.4983, 0.2488, 0.7077], ["O", 0.6896, 0.8342, 0.9632], ["Hf", 0.3833, 0.8703, 0.6901], ["O", 0.1526, 0.9984, 0.9123], ["O", 0.5133, 0.1256, 0.8984], ["O", 0.1728, 0.6894, 0.7082], ["O", 0.3005, 0.1312, 0.9634], ["O", 0.9419, 0.7194, 0.7206], ["Hf", 0.0361, 0.9418, 0.808], ["Hf", 0.5063, 0.432, 0.8784], ["O", 0.3311, 0.6748, 0.6606], ["Hf", 0.8377, 0.9824, 0.9361], ["O", 0.666, 0.9771, 0.9127], ["Hf", 0.3663, 0.6221, 0.8289], ["Hf", 0.3397, 0.4876, 0.9296], ["O", 0.1328, 0.2838, 0.7632], ["O", 0.2732, 0.9786, 0.7069], ["O", 0.0159, 0.9865, 0.9629], ["O", 0.6775, 0.3103, 0.6595], ["Si", 0.4431, 0.0859, 0.8651], ["O", 0.521, 0.3021, 0.803], ["Hf", 0.0619, 0.2651, 0.8066], ["Hf", 0.6387, 0.1455, 0.9333], ["N", 0.0201, 0.5286, 0.9573], ["Hf", 0.879, 0.7463, 0.8615], ["O", 0.144, 0.807, 0.6577], ["Hf", 0.6705, 0.2363, 0.7023], ["Hf", 0.6769, 0.2327, 0.8006], ["O", 0.802, 0.477, 0.8], ["Hf", 0.1497, 0.8184, 0.7424], ["Si", 0.3326, 0.1521, 0.6971], ["O", 0.8519, 0.4525, 0.7085], ["O", 0.5922, 0.0051, 0.7865], ["O", 0.8311, 0.6562, 0.9629], ["N", 0.5271, 0.6621, 0.7955], ["O", 0.8785, 0.0007, 0.7072], ["O", 0.0151, 0.7046, 0.8829], ["O", 0.9952, 0.1502, 0.9095], ["O", 0.5034, 0.0058, 0.9634], ["O", 0.3195, 0.1581, 0.6604], ["Hf", 0.6044, 0.8085, 0.8857], ["O", 0.2192, 0.148, 0.8045], ["O", 0.896, 0.3112, 0.8105], ["Si", 0.2685, 0.3402, 0.7409], ["O", 0.196, 0.3665, 0.6558], ["O", 0.2356, 0.737, 0.9119], ["N", 0.4604, 0.5978, 0.8887], ["O", 0.6627, 0.8139, 0.6567], ["O", 0.5643, 0.022, 0.7088], ["Si", 0.1788, 0.6908, 0.9467], ["N", 0.8346, 0.1494, 0.9594], ["O", 0.0304, 0.9626, 0.8542], ["O", 0.5195, 0.5275, 0.6582], ["O", 0.3007, 0.4907, 0.7212], ["O", 0.9132, 0.0452, 0.8026], ["O", 0.8261, 0.3299, 0.9131], ["O", 0.027, 0.7492, 0.822], ["O", 0.0443, 0.6241, 0.7675], ["O", 0.1661, 0.465, 0.909], ["O", 0.4709, 0.9849, 0.655], ["Hf", 0.9717, 0.6408, 0.6812], ["O", 0.481, 0.5074, 0.9624], ["Si", 0.6619, 0.6718, 0.6716], ["Si", 0.4251, 0.8763, 0.7764], ["Hf", 0.5094, 0.6397, 0.7482], ["O", 0.8083, 0.7811, 0.8166], ["O", 0.3121, 0.6654, 0.9616], ["O", 0.6699, 0.4911, 0.9047], ["O", 0.1789, 0.4911, 0.8067], ["Hf", 0.8013, 0.4917, 0.9362], ["Hf", 0.8308, 0.5097, 0.7515], ["O", 0.4104, 0.429, 0.8291], ["O", 0.0133, 0.2774, 0.6988], ["O", 0.2441, 0.2125, 0.7166]]}, "definitions": "The barrier for holes is the channel's valence edge less the insulator's, and that for electrons is the insulator's conduction edge less the channel's. By our own rule, the glass's valence edge passes over one filled level for every 20 anions, which in oxides usually puts it 0.2 to 0.7 eV under the highest, and with nitrogen can put it further. Its conduction edge passes over up to as many empty levels that are spread over fewer than ten atoms.", "run_times": ["r²SCAN and HSE06 on the channel's crystal (8 atoms): 8 s on 16 vCPUs (Intel Xeon).", "melt, quench and vibrations of the glass with PET-MAD, 6 runs (105 atoms): 1,782 to 2,301 s each on 4 vCPUs (AMD EPYC).", "r²SCAN relaxation of the glass in the DFT code, 6 runs (105 atoms): 285 to 646 s each on 16 vCPUs (Intel Xeon).", "levels of the glass in the DFT code, once with HSE06 and twice with dielectric-dependent PBE0, 6 runs (105 atoms): 601 to 1,326 s each on 16 vCPUs (Intel Xeon).", "melt and quench of the insulator on the channel with PET-MAD, 10 runs (278 atoms): 1,133 to 2,535 s each on 16 vCPUs (AMD EPYC).", "r²SCAN relaxation of the stack in the DFT code, 10 runs (374 atoms): 211 to 961 s each on 16 vCPUs (Intel Xeon)."]}